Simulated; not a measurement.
{"formula": "Sr2ScTeO6", "space_group": "R-3", "property": "Bader charges", "method": {"name": "r²SCAN, with Bader's analysis of the density", "program": "our DFT code", "known_error": "In our tests on over 100 crystals, our DFT code's and VASP's mean charges of an element differed by 0.01 e in the median, and by about 0.3 e at most, in perchlorates, where our DFT code's match a calculation with all the electrons."}, "notes": ["A Bader charge is not an oxidation state: in a salt it's usually smaller, and in an alloy it also counts how the atoms share the space.", "Our own script averages the atoms' charges, and gives any maximum of the density on a bond between two like atoms of a non-metal or metalloid to those atoms.", "Electrons between the atoms, as in an electride, count as an atom's unless the density has a maximum there.", "The values leave out spin–orbit coupling."], "caution": "The crystal's structure or ground state is in some doubt; see the notes after the results.", "structure": {"cell": {"a": 5.79, "c": 13.997}, "sites": [["Sr", "6c", 0, 0, 0.2504], ["Sc", "3a", 0, 0, 0], ["Te", "3b", 0, 0, 0.5], ["O", "18f", 0.0048, 0.441, 0.2493]], "relaxed_in": "r²SCAN", "starting_structure": "a calculated one from the Alexandria database"}, "values": {"mean_charges_e": {"Sr": 1.63, "Sc": 2.06, "Te": 2.81, "O": -1.36}, "mean_basin_volumes_Å3": {"Sr": 16.5, "Sc": 8.2, "Te": 10.7, "O": 13.9}}, "ground_state": {"method": "r²SCAN", "program": "our DFT code", "energy_above_hull_meV_per_atom": 115, "magnetic_order": "none", "kind_of_order_is_decided_in_this_method": false}, "notes_on_the_results": {"notes": ["The remaining notes are on the crystal's structure and ground state.", "The magnetic order is undecided, since the lowest states are too close to rank with confidence.", "By the formula's charges, its Te has a partly filled s shell, so in the real crystal those ions may split into two valences and open a gap. In our tests BaBiO₃, SrBiO₃ and BiO₂ were metals with one Bi site, but had gaps in lower forms with two."]}, "run_times": {"this_property": ["Our DFT code, r²SCAN single point with Bader charges (10 atoms, 9×9×9 k-mesh): 8 s on 16 vCPUs (AMD EPYC)."]}}